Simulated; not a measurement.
{"formula": "NaMgF3", "space_group": "Pnma", "property": "Seebeck coefficient against doping and temperature", "of": {"carriers": "holes"}, "method": {"name": "Boltzmann equation at a constant relaxation time, on r²SCAN's bands with spin–orbit coupling", "program": "The DFT code and BoltzTraP2 26.3.1", "known_error": "In our only tests with gaps over 1 eV in r²SCAN, on three oxides and TiCoSb, whose gaps reach 2.2 eV, it fell short of all 14 measured coefficients, typically by a third."}, "notes": ["BoltzTraP2 interpolated the bands from 98 k-points that symmetry leaves distinct, and misses further points near the edges by about 2 meV.", "Each mass is that of one parabolic band with as many holes and the same conductivity or Seebeck coefficient.", "The values without an axis are for grains of all orientations side by side.", "While one sign of carrier conducts, the coefficient depends on how the relaxation time changes with energy, and not on its length. The second set of values has scattering in proportion to the density of states, which in doped crystals missed measurements by more, nearly always falling short, and sometimes had the wrong sign.", "Doping only moves the Fermi level in the static crystal's bands, which is crude at 10²¹ per cm³. Phonon drag and polarons are left out, and whether the crystal can be so doped or so heated isn't calculated.", "The remaining notes are on the crystal's structure and ground state.", "The gap of a halide in r²SCAN is typically 25 to 35% too narrow, by our tests."], "caution": "Some of these results are doubtful; see the notes after them.", "values": {"net_doping_per_cm3": [1e+18, 1e+19, 1e+20, 1e+21], "seebeck_coefficient_microvolt_per_K": {"300 K": [877, 678, 480, 283], "600 K": [937, 739, 541, 343], "900 K": [978, 780, 581, 383]}, "seebeck_coefficient_with_scattering_by_density_of_states_microvolt_per_K": {"300 K": [826, 628, 430, 238], "600 K": [915, 717, 519, 322], "900 K": [974, 777, 578, 381]}, "seebeck_coefficient_by_axis_microvolt_per_K": {"a": {"300 K": [880, 682, 483, 286], "600 K": [938, 739, 541, 343], "900 K": [979, 782, 583, 385]}, "b": {"300 K": [863, 664, 466, 271], "600 K": [942, 743, 545, 348], "900 K": [983, 785, 587, 389]}, "c": {"300 K": [885, 687, 488, 289], "600 K": [934, 736, 537, 339], "900 K": [971, 773, 574, 376]}}, "conductivity_over_relaxation_time_1e18_per_ohm_m_s": {"300 K": [0.002, 0.02, 0.2, 1.9], "600 K": [0.0014, 0.014, 0.14, 1.3], "900 K": [0.0011, 0.011, 0.11, 1.1]}, "conductivity_over_relaxation_time_by_axis_1e18_per_ohm_m_s": {"a": {"300 K": [0.0024, 0.024, 0.24, 2.3], "600 K": [0.0016, 0.016, 0.16, 1.6], "900 K": [0.0013, 0.013, 0.13, 1.3]}, "b": {"300 K": [0.0017, 0.017, 0.17, 1.6], "600 K": [0.0011, 0.011, 0.11, 1.1], "900 K": [0.00089, 0.0089, 0.089, 0.88]}, "c": {"300 K": [0.0019, 0.019, 0.19, 1.9], "600 K": [0.0013, 0.013, 0.13, 1.3], "900 K": [0.001, 0.01, 0.1, 1.0]}}, "fermi_level_below_the_valence_band_top_eV": {"300 K": [-0.2, -0.15, -0.09, -0.02], "600 K": [-0.47, -0.35, -0.23, -0.11], "900 K": [-0.74, -0.56, -0.39, -0.21]}, "conductivity_mass_in_electron_masses": {"300 K": [14, 14, 14, 14], "600 K": [21, 21, 21, 21], "900 K": [26, 26, 26, 27]}, "seebeck_mass_in_electron_masses": {"300 K": [19, 19, 19, 19], "600 K": [16, 16, 16, 15], "900 K": [14, 14, 14, 14]}, "highest_power_factor_over_relaxation_time_1e10_W_per_m_K2_s": {"300 K": 16, "600 K": 16, "900 K": 16}, "doping_at_that_power_factor_per_cm3": {"300 K": 1e+21, "600 K": 1e+21, "900 K": 1e+21}, "seebeck_coefficient_at_that_power_factor_microvolt_per_K": {"300 K": 283, "600 K": 343, "900 K": 383}, "gap_of_these_bands_eV": 8.04}, "structure": {"cell": {"a": 5.483, "b": 7.622, "c": 5.318}, "sites": [["Na", "4c", 0.0523, 0.25, 0.486], ["Mg", "4a", 0, 0, 0], ["F", "4c", 0.469, 0.25, 0.595], ["F", "8d", 0.2039, 0.5498, 0.7009]], "relaxed_in": "r²SCAN", "starting_structure": "a measured one from the Crystallography Open Database"}, "ground_state": {"method": "r²SCAN", "program": "dft", "energy_above_hull_meV_per_atom": 0, "magnetic_order": "none"}, "notes_on_the_results": {"notes": ["The holes are so heavy that they may hop rather than move in bands, which the calculation assumes.", "The bands have a gap of 8.04 eV, against a gap of 8.04 eV without spin–orbit coupling.", "Within 0.3 eV of their top, the valence bands have maxima at Γ (one valley), at a point near k = (0, 0.21, 0) (2 valleys, 0.01 eV lower), at the zone-boundary point k = (0.5, 0, 0.5) (one valley, 0.04 eV lower), at Γ (one valley, 0.04 eV lower) and further off at other points. Here k is in the reciprocal axes of the conventional cell. Valleys with a barrier of under 15 meV between them count as one.", "The highest power factor is sought among the dopings of 10¹⁷ to 10²¹ per cm³ that give the coefficient the carriers' own sign, and leave the Fermi level within 0.5 eV of the gap. At 300, 600 and 900 K it is still rising at one of those limits.", "The remaining notes are on the crystal's structure and ground state.", "Only estimates put some other structures of this formula higher, so one may still be lower. They rest partly on a stored DFT result in the DFT code's r²SCAN, and partly on a structure that a learned potential relaxed, and DFT didn't."]}, "run_times": {"this_property": ["r²SCAN+SOC single point with band energies, 3 runs (20 atoms, 36 k-points): from 12 s (bands at 21 k-points) to 18 s (bands at 60 k-points) on 16 vCPUs (AMD EPYC), summing to 46 s.", "BoltzTraP2, band interpolation and Boltzmann transport (20 atoms, 24 bands, 98 irreducible k-points): 9 s on 4 vCPUs (AMD EPYC).", "BoltzTraP2, band interpolation and search for valleys (20 atoms, 24 bands, 98 irreducible k-points): 5 s on 4 vCPUs (AMD EPYC).", "Together these used 13 vCPU-minutes."]}}